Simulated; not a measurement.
{"formula": "Na3PaPu3Te8", "space_group": "R-3m", "property": "electric field gradients and quadrupole couplings", "method": {"name": "r²SCAN+rVV10", "program": "dft", "known_error": "In our tests on 74 crystals, none a known magnet or with a U, 83 quadrupole couplings lay typically 10% from the measured ones, but small ones can be far off, and in four salts with nearly degenerate d orbitals Fe's Mössbauer splittings were mostly 1.6 to 3 times too large."}, "notes": ["The gradients are for atoms at rest. Vzz is the tensor's principal value of largest size. A coupling is the size of eQVzz/h, for the isotope's tabulated quadrupole moment Q (Stone, IAEA, INDC(NDS)-0833, 2021). A site's number counts its element's sites in the structure's order.", "Spin–orbit coupling is left out, which can move the gradients at and beside Pa, Pu and Te. In our tests it moved some heavy elements' by next to nothing, and Bi's in Bi₂Se₃ by over half.", "The gradients are those of the magnetic state, whose order, uneven filling of the orbitals or slight distortion can give a site a gradient or an asymmetry that the structure's symmetry forbids. Where it makes a site's atoms differ, the largest is given. An NQR line leaves out the hyperfine field of that order, which would split it.", "The remaining notes are on the crystal's structure and ground state.", "Few compounds of Pa have been made, so a missing competing phase is likelier than usual.", "A partly filled 5f shell has several states in r²SCAN, and a calculation can end in one that is up to 0.1 eV per atom above the lowest, with another gap and another ranking of the magnetic orders.", "The ground state's moments on protactinium and plutonium are the spins alone, without the orbital moments that spin–orbit coupling brings. The real moments on protactinium and plutonium, and their order, may be quite different, or they may vanish.", "r²SCAN+rVV10 can choose the wrong magnetic order, or give one to a crystal that really has none."], "caution": "Some of these results are doubtful; see the notes after them.", "values": {"sites": {"Na": {"Vzz_1e21_V_per_m2": -0.044, "asymmetry": 0.12, "Vzz_axis": "at 47° to its shortest bond (to Te)", "isotope": "23Na", "quadrupole_coupling_size_MHz": 0.112, "highest_NQR_line_MHz": 0.056}, "Pa": {"Vzz_1e21_V_per_m2": null}, "Pu": {"Vzz_1e21_V_per_m2": null}, "Te1": {"Vzz_1e21_V_per_m2": -0.25, "asymmetry": 0.0}, "Te2": {"Vzz_1e21_V_per_m2": -3.21, "asymmetry": 0.22}}}, "structure": {"cell": {"a": 8.992, "c": 22.039}, "sites": [["Na", "9d", 0.5, 0, 0.5], ["Pa", "3a", 0, 0, 0], ["Pu", "9e", 0.5, 0, 0], ["Te", "6c", 0, 0, 0.2536], ["Te", "18h", 0.1643, 0.8357, 0.0792]], "relaxed_in": "r²SCAN+rVV10", "starting_structure": "a calculated one from the Alexandria database"}, "ground_state": {"method": "r²SCAN+rVV10", "program": "dft", "energy_above_hull_meV_per_atom": 9, "magnetic_order": "antiferromagnetic", "kind_of_order_is_decided_in_this_method": false}, "notes_on_the_results": {"notes": ["In 10²¹ V/m², Vzz comes out as +3.88 (asymmetry 0.00) at Pa and +8.37 (asymmetry 0.93) at Pu. That isn't given as a value, since the f shell may be partly filled, and this calculation can't be relied on for which of its orbitals are filled.", "Among the atoms of Na, Vzz lies along 3 different directions.", "Where the asymmetry is near 1, Vzz's sign and axis say little.", "The remaining notes are on the crystal's structure and ground state.", "The magnetic order is undecided, since the lowest states are too close to rank with confidence.", "The ground state's band edges weren't searched for again with spin–orbit coupling, so its gap with that may be too wide.", "In r²SCAN+rVV10, a gap as narrow as this crystal's is often half the real one, or less."]}, "run_times": {"this_property": ["r²SCAN+rVV10 single point with electric field gradients (30 atoms, 49 k-points, spin-polarised): 2.4 min on 16 vCPUs (Intel Xeon)."]}}